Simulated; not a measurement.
{"formula": "Sm3Ir", "space_group": "Pnma", "property": "surface energy and work function", "of": {"face": "(0 0 1)", "termination": "Ir, with Sm at 0.55 Å beneath it as cut"}, "method": {"name": "r²SCAN on a slab", "program": "our DFT code", "known_error": "In our r²SCAN tests on four faces of Fe and Ni, work functions were 0.25 to 1.0 eV too low, and Fe's mean surface energy matched measurement; other magnets' are untested."}, "notes": ["The slab was started in the crystal's magnetic order, and no other was tried at the face.", "The surface stress is rough: in our test on one face of a metal, it went from 0.8 to 1.9 N/m with the mesh and the thickness.", "The cut breaks 19.9 Sm–Sm (3.62 to 3.80 Å) and 11.4 Sm–Ir (2.80 to 3.42 Å) bonds per nm², for the two new faces together.", "The slab is bare and stoichiometric. A learned potential (PET-OMat) chose its cut and starting positions, from which r²SCAN relaxed it. A reconstruction may have been missed, and no other thickness was tried.", "The values leave out spin–orbit coupling.", "The remaining notes are on the crystal's structure and ground state.", "Sm is calculated as trivalent, with its 4f electrons held in the core, so their moment and levels are left out. Its PAW file is pslibrary's, regenerated with an added f projector that was set by agreement with VASP.", "The ground state's values with spin–orbit coupling are our DFT code's without it, plus the changes that VASP finds in r²SCAN, since our DFT code can't add it with our PAW files that hold 4f electrons in the core."], "caution": "Some of these results are doubtful; see the notes after them.", "values": {"surface_energy_J_per_m2": 1.11, "work_function_eV": 3.2, "tensile_surface_stress_averaged_over_directions_N_per_m": -0.3, "outer_atoms_move_out_from_slab_middle_A": {"Ir": -0.65}}, "structure": {"cell": {"a": 7.28, "b": 9.674, "c": 6.478}, "sites": [["Sm", "4c", 0.0377, 0.25, 0.1402], ["Sm", "8d", 0.1724, 0.0655, 0.6755], ["Ir", "4c", 0.3815, 0.25, 0.9454]], "relaxed_in": "r²SCAN", "starting_structure": "a calculated one from the Materials Project", "slab": {"atoms": 32, "thickness_A": 13.0, "surface_cell": {"a": 7.28, "b": 9.67, "gamma": 90.0}}}, "ground_state": {"method": "r²SCAN", "program": "our DFT code", "energy_above_hull_meV_per_atom": 0, "magnetic_order_without_4f_moments": "ferromagnetic", "kind_of_order_is_decided_in_this_method": false}, "notes_on_the_results": {"notes": ["Those differ slightly, which adds to the error of any difference between the runs, and can by itself fail a check.", "The remaining notes are on the crystal's structure and ground state.", "DFT often gives a metal weak moments, outside its 4f shells, that the real one lacks, so this one's may not be real. In the real crystal, ordered 4f spins can induce such weak moments, and set their order."]}, "run_times": {"this_property": ["The learned potential PET-OMat, first guess at the structure, which DFT may not use (16 atoms): 8 s on 4 vCPUs (Intel Xeon).", "The learned potential PET-OMat, screening and relaxations of candidate slabs, 3 runs (at most 96 atoms): from 48 s (1 face) to 3.9 min (14 faces) on 16 vCPUs, summing to 5.5 min.", "Our DFT code, r²SCAN relaxation in a fixed cell, 3 runs (32 atoms, spin-polarised, cell with vacuum): from 2.5 min (30 k-points, 4 steps) to 5.8 min (20 k-points, 8 steps) on 16 vCPUs (AMD EPYC), summing to 12 min.", "Our DFT code, r²SCAN single point, 5 runs (spin-polarised): from 5.5 min (16 atoms, 486 k-points) to 25 min (32 atoms, 54 k-points, cell with vacuum) on 16 vCPUs, summing to 57 min.", "Our DFT code, r²SCAN single point (32 atoms, 48 k-points, spin-polarised, cell with vacuum): 15 min on 16 vCPUs (Intel Xeon).", "Together these used 24 vCPU-hours.", "These runs were for 3 cuts of its faces together."]}}